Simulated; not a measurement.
{"formula": "Rb4AuH2F", "space_group": "P2/m", "property": "electric field gradients and quadrupole couplings", "method": {"name": "r²SCAN+rVV10", "program": "dft", "known_error": "These runs use's own PAW data, which differ from the ground state's."}, "notes": ["The gradients are for atoms at rest. Vzz is the tensor's principal value of largest size. A coupling is the size of eQVzz/h, for the isotope's tabulated quadrupole moment Q (Stone, IAEA, INDC(NDS)-0833, 2021). A site's number counts its element's sites in the structure's order.", "Spin–orbit coupling is left out, which can move the gradients at and beside Au. In our tests it moved some heavy elements' by next to nothing, and Bi's in Bi₂Se₃ by over half.", "Our tests had no ²H.", "The remaining notes are on the crystal's structure and ground state.", "In our tests on compounds of Rh, Ir, Pd, Pt or Au with oxygen or a halogen, the gap in r²SCAN+rVV10 was typically 30 to 50% narrower than HSE06's, which may itself be too wide."], "caution": "Some of these results are doubtful; see the notes after them.", "values": {"sites": {"Rb1": {"Vzz_1e21_V_per_m2": -0.34, "asymmetry": 0.84, "isotope": "87Rb", "quadrupole_coupling_size_MHz": 1.11, "highest_NQR_line_MHz": 0.615}, "Rb2": {"Vzz_1e21_V_per_m2": -0.62, "asymmetry": 0.65, "isotope": "87Rb", "quadrupole_coupling_size_MHz": 2.0, "highest_NQR_line_MHz": 1.07}, "Au": {"Vzz_1e21_V_per_m2": 4.35, "asymmetry": 0.31, "Vzz_axis": "at 54° to its shortest bond (to Rb)", "isotope": "197Au", "quadrupole_coupling_size_MHz": 57.6, "highest_NQR_line_MHz": 29.2}, "H1": {"Vzz_1e21_V_per_m2": -0.038, "asymmetry": 0.48, "isotope": "2H", "quadrupole_coupling_size_MHz": 0.0026, "highest_NQR_line_MHz": 0.0023}, "H2": {"Vzz_1e21_V_per_m2": -0.03, "asymmetry": 0.76, "isotope": "2H", "quadrupole_coupling_size_MHz": 0.0021, "highest_NQR_line_MHz": 0.0019}, "F": {"Vzz_1e21_V_per_m2": -0.52, "asymmetry": 0.22}}}, "structure": {"cell": {"a": 7.44, "b": 4.278, "c": 7.628, "beta": 109.66}, "sites": [["Rb", "2m", 0.2551, 0, 0.7297], ["Rb", "2n", 0.2627, 0.5, 0.2968], ["Au", "1a", 0, 0, 0], ["H", "1e", 0.5, 0.5, 0], ["H", "1g", 0.5, 0, 0.5], ["F", "1f", 0, 0.5, 0.5]], "relaxed_in": "r²SCAN+rVV10", "starting_structure": "a calculated one from the Alexandria database"}, "ground_state": {"method": "r²SCAN+rVV10", "program": "dft", "energy_above_hull_meV_per_atom": 86, "magnetic_order": "none"}, "notes_on_the_results": {"notes": ["By Löwdin's projections in the DFT code, Au's d orbitals hold 9.96 electrons, and dxy + dx²−y² − (dxz + dyz)/2 − dz² is 0.00, with z along the axis of Vzz. These counts move charge from anions to cations, so they compare only between sites with like neighbours, and to about 0.03 electron. A positive imbalance makes Vzz more positive, but uneven p orbitals, which aren't counted, often outweigh it.", "The gradient at Au is less sure than the known error says. Those of linear gold(I) were 11 to 38% too small, and those of square-planar gold(III) up to 1.9 mm/s off, most of all where the measured one is near zero.", "Where the asymmetry is near 1, Vzz's sign and axis say little."]}, "run_times": {"this_property": ["r²SCAN+rVV10 single point with electric field gradients (8 atoms, 168 k-points): 18 s on 4 vCPUs (Intel Xeon).", "r²SCAN+rVV10 single point (8 atoms, 168 k-points): 20 s on 4 vCPUs (Intel Xeon).", "Together these used 2.5 vCPU-minutes."]}}